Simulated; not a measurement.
{"formula": "CdZn3O4", "space_group": "Pmn2_1", "property": "spontaneous polarisation and its reversal", "method": {"name": "r²SCAN, by the Berry phase along a path from a relaxed non-polar structure, at 0 K", "program": "The DFT code, with our own scripts for that structure, the path, the branch and the barrier", "known_error": "In our tests on 22 ferroelectric phases, the polarisation at 0 K was typically 28% from the one measured at finite temperature and usually too high, by half or more in all five with barriers under 5 meV per atom. At worst it was 6.6 times the measured one in SrBi₂Ta₂O₉ and 3.5 times in Sn₂P₂S₆, or 1.9 and 2.3 times other published values, which we took up only after seeing those misses. No measurement tests the barrier or the field."}, "notes": ["The polarisation is the change from the reference, a non-polar structure halfway to the reversed crystal, on the one branch that the Berry phase follows over 7 points of a path from there to the crystal, which are interpolated and not relaxed. It is the charge that this route carries, and one that moves other atoms, or turns whole molecules, can give another size or the opposite sign.", "The reference was relaxed with its symmetry held, and is given with its own axes, origin and order of sites.", "The shifts of the crystal's sites run from the reference to the crystal, and are measured from the mean of the O atoms.", "The reference is the top of the path. Another route could be easier.", "The ideal field comes from the path's steepest slope of the energy against the polarisation, with the whole crystal turning over at once. Real crystals switch at far lower fields, by moving the walls between domains, if they don't break down first.", "Of six far references that were found, DFT was given only the two that a learned potential, PET-OMat, chose after relaxing each itself. No value here is the potential's.", "The remaining notes are on the crystal's structure and ground state.", "The gap of an oxide of Zn, Cd, In or tetravalent Sn in r²SCAN is often half the real one."], "caution": "Some of these results are doubtful; see the notes after them.", "structure": {"cell": {"a": 6.657, "b": 5.757, "c": 5.338}, "sites": [["Cd", "2a", 0, 0.1637, 0], ["Zn", "2a", 0, 0.8226, 0.4986], ["Zn", "4b", 0.2486, 0.3361, 0.5005], ["O", "2a", 0, 0.1585, 0.583], ["O", "2a", 0, 0.8025, 0.129], ["O", "4b", 0.2325, 0.6545, 0.6319]], "relaxed_in": "r²SCAN", "starting_structure": "a calculated one from the Alexandria database"}, "values": {"spontaneous_polarisation_μC_per_cm2": 79.2, "switching_barrier_upper_bound_meV_per_atom": 66.3, "polar_well_depth_upper_bound_meV_per_atom": 66.3, "ideal_switching_field_upper_bound_MV_per_cm": 20.1, "its_components_along_the_axes_μC_per_cm2": {"c": -79.2}, "quanta_between_branches_μC_per_cm2": {"c": 41.8}, "shifts_along_the_polarisation_Å": {"Cd": 0.63, "Zn1": 0.64, "Zn2": 0.63, "O1": 0.19, "O2": -0.05, "O3": -0.07}, "reference_band_gap_eV": 1.0, "reference_energy_above_the_crystal_meV_per_atom": 66.3, "reference_structure": {"space_group": "Pmmn", "origin_choice": 2, "cell": {"a": 4.614, "b": 7.036, "c": 6.079}, "sites": [["Cd", "2a", 0.25, 0.25, 0.1638], ["Zn", "2b", 0.25, 0.75, 0.1749], ["Zn", "4e", 0.25, 0.5008, 0.6644], ["O", "2a", 0.25, 0.25, 0.8048], ["O", "2b", 0.25, 0.75, 0.8399], ["O", "4e", 0.25, 0.5167, 0.3447]]}}, "ground_state": {"method": "r²SCAN", "program": "dft", "energy_above_hull_meV_per_atom": 25, "magnetic_order": "none"}, "notes_on_the_results": {"notes": ["The path has a gap at every point that was calculated.", "The search went on to far references, which take a large shear, or a shift of over 1.2 Å for some atom or 0.56 Å as a root mean square. Their paths' values are printed only for comparison, since a real crystal may well not switch by so long a route.", "A far one, in space group I4/mmm, lies 118 meV per atom above the crystal. Its unrelaxed path's barrier is 157 meV per atom, and it carries 79.2 μC/cm².", "A far one, in space group Pmna, lies 169 meV per atom above the crystal. Its unrelaxed path's barrier is 236 meV per atom, and it carries 4.4 μC/cm².", "The remaining notes are on the crystal's structure and ground state.", "Learned potentials relaxed some other structures of this formula and put them higher, and DFT didn't calculate them, so one may still be lower."]}, "run_times": {"this_property": ["r²SCAN relaxation, 5 runs (16 atoms, 96 k-points): from 5 s (2 steps) to 15 s (11 steps) on 16 vCPUs (AMD EPYC), summing to 49 s.", "r²SCAN relaxation (16 atoms, 100 k-points, 2 steps): 7 s on 4 vCPUs (AMD EPYC).", "r²SCAN single point, 4 runs: from 5 s (8 atoms, 432 k-points) to 14 s (16 atoms, 200 k-points) on 4 vCPUs (AMD EPYC), summing to 37 s.", "r²SCAN single point with band energies, 2 runs (16 atoms): 7 s (48 k-points, bands at 87 k-points) and 9 s (120 k-points, bands at 142 k-points) on 16 vCPUs (AMD EPYC).", "r²SCAN single point with band energies, 5 runs: from 5 s (8 atoms, 245 k-points, bands at 8 k-points) to 18 s (8 atoms, 245 k-points, bands at 163 k-points) on 4 vCPUs (AMD EPYC), summing to 57 s.", "r²SCAN single point with Berry-phase polarisation, 29 runs (16 atoms): from 34 s (245 k-points) to 81 s (210 k-points) on 4 vCPUs, summing to 27 min.", "The learned potential PET-OMat, screening of polarisation-switching paths (16 atoms, 6 paths): 37 s on 4 vCPUs (AMD EPYC).", "Together these used 2.2 vCPU-hours."]}}